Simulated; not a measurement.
{"formula": "Hf2ZrNi4Sb4", "space_group": "I-42m", "property": "lattice thermal conductivity", "of": {"temperature_K": 300}, "method": {"name": "the phonons' Boltzmann equation with three-phonon, four-phonon and isotope scattering, and wave-like tunnelling between branches, on forces from r²SCAN", "program": "The DFT code, phono3py 4.13 and FourPhonon 1.3, with our own scripts for the force constants", "known_error": "In our test of r²SCAN near 300 K on 44 crystals that are bonded in three dimensions, it lay typically 13% above single crystals' measured values and 50% above polycrystals', and one in ten was off by a factor of 2."}, "notes": ["Hf and Zr are ordered here on sites with like surroundings, over which a real sample may mix them at random. The conductivity is the ordered model's. Scattering by disorder is left out, so the disordered alloy's may be several times lower, above all where it mixes unlike masses.", "The conductivity is a mean over directions, for the perfect lattice as it is at 0 K, whether or not that survives to this temperature.", "The force constants were fitted to the forces in 126 randomly displaced supercells, with Born charges found by perturbation theory with r²SCAN.", "The strongest bonds set the cubic forces' share, which says little of a loosely held atom.", "The carriers' medians are weighted by the heat that each mode carries, and that of the free path needn't be the product of the other two. These medians follow whichever modes still carry the heat, so more scattering can raise them.", "Branches are counted from the lowest at each wavevector.", "The phonons' mesh has 810 wavevectors, and a listed mode's share of the heat is that of all its equivalent wavevectors together. The modes nearest Γ also stand for the longer waves that the mesh misses, so their shares, and those of the lowest frequencies, depend on the mesh.", "Tunnelling between branches is in the conductivity, and is left out of the shares of the heat and of the medians.", "An element's sites are numbered in the order in which the structure lists them.", "Wavevectors q are in the reciprocal axes of the conventional cell.", "The values leave out spin–orbit coupling."], "caution": "The crystal's structure or ground state is in some doubt; see the notes after the results.", "values": {"conductivity_W_per_m_K": 8.4, "conductivity_by_axis_W_per_m_K": {"a": 8.6, "b": 8.6, "c": 8.0}, "isotopically_pure_conductivity_W_per_m_K": 8.5, "conductivity_in_100_nm_grains_W_per_m_K": 4.5, "conductivity_by_axis_within_one_100_nm_grain_W_per_m_K": {"a": 4.7, "b": 4.7, "c": 4.1}, "frequency_below_which_heat_is_carried_in_100_nm_grains_cm-1": {"50%": 67, "90%": 160}, "percent_of_heat_by_the_lowest_three_branches_in_100_nm_grains": 72, "lattice_thermal_diffusivity_mm2_per_s": 4.3, "isochoric_heat_capacity_MJ_per_m3_K": 1.96, "heat_carriers": {"median_free_path_nm": 91, "median_speed_km_per_s": 2.6, "median_lifetime_ps": 26, "percent_of_heat_capacity_that_carries_half_the_heat": 0.92}, "frequency_below_which_heat_is_carried_cm-1": {"50%": 52, "90%": 128}, "percent_of_heat_by_frequency_cm-1": {"0 to 20": 7, "20 to 40": 30, "40 to 60": 22, "60 to 80": 21, "80 to 100": 6, "100 to 120": 3, "120 to 140": 3, "140 to 160": 3, "160 to 180": 2, "over 180": 3}, "percent_of_heat_by_branch": {"1": 25, "2": 28, "3": 32, "4": 1, "5": 1, "6": 1, "7 to 33": 13}, "modes_that_carry_the_most_heat": [{"branch": 3, "at": "q = (1/9, 0, 1/5)", "equivalent_wavevectors": 8, "frequency_cm-1": 40, "speed_km_per_s": 4.6, "lifetime_ps": 60, "percent_of_heat": 4.5}, {"branch": 3, "at": "q = (1/9, 0, 0)", "equivalent_wavevectors": 4, "frequency_cm-1": 30, "speed_km_per_s": 4.9, "lifetime_ps": 82, "percent_of_heat": 4.2}, {"branch": 3, "at": "q = (1/9, 1/9, 1/5)", "equivalent_wavevectors": 8, "frequency_cm-1": 49, "speed_km_per_s": 4.5, "lifetime_ps": 41, "percent_of_heat": 2.7}, {"branch": 2, "at": "q = (1/9, 0, 1/5)", "equivalent_wavevectors": 8, "frequency_cm-1": 24, "speed_km_per_s": 2.9, "lifetime_ps": 86, "percent_of_heat": 2.5}, {"branch": 3, "at": "q = (0, 0, 1/5)", "equivalent_wavevectors": 2, "frequency_cm-1": 27, "speed_km_per_s": 4.8, "lifetime_ps": 110, "percent_of_heat": 2.4}, {"branch": 1, "at": "q = (1/9, 0, 0)", "equivalent_wavevectors": 4, "frequency_cm-1": 16, "speed_km_per_s": 2.7, "lifetime_ps": 150, "percent_of_heat": 2.3}, {"branch": 3, "at": "q = (2/9, 1/9, 1/5)", "equivalent_wavevectors": 16, "frequency_cm-1": 69, "speed_km_per_s": 4.1, "lifetime_ps": 24, "percent_of_heat": 2.2}, {"branch": 1, "at": "q = (1/9, 0, 1/5)", "equivalent_wavevectors": 8, "frequency_cm-1": 23, "speed_km_per_s": 2.7, "lifetime_ps": 83, "percent_of_heat": 2.1}], "heat_capacity_weighted_anharmonic_linewidth_percent_of_frequency": 0.74, "cubic_forces_at_classical_thermal_displacements_percent_of_harmonic": 13, "four_phonon_percent_of_heat_carrying_phonons_scattering": 2, "tunnelling_percent_of_conductivity": 2}, "structure": {"cell": {"a": 6.053, "c": 11.943}, "sites": [["Hf", "4d", 0, 0.5, 0.25], ["Zr", "2a", 0, 0, 0], ["Ni", "8i", 0.2399, 0.2399, 0.1298], ["Sb", "4c", 0, 0.5, 0], ["Sb", "4e", 0, 0, 0.2631]], "relaxed_in": "r²SCAN", "starting_structure": "a calculated one from the Open Quantum Materials Database"}, "ground_state": {"method": "r²SCAN", "program": "dft", "energy_above_hull_meV_per_atom": 0, "magnetic_order": "none"}, "notes_on_the_results": {"notes": ["The conductivity would be 2% higher without four-phonon scattering, and unchanged in the relaxation-time approximation.", "Our own correction for the longest sound waves, which phono3py's mesh samples poorly, gives 12% of the conductivity.", "The grains' walls are taken to scatter every phonon. The conductivity in grains includes 0.14 W/(m K) of tunnelling, which was calculated again with the walls' scattering added to the modes' widths. The values by axis within one grain include tunnelling.", "By the fitted force constants, the lowest optical mode at Γ is 95 cm⁻¹, moving the atoms mostly perpendicular to c, with 54% of its kinetic energy on Sb (39% on Sb1 and 15% on Sb2) and 42% on Hf; and the lowest mode of the waves that double the cell, at the zone-boundary point q = (0, 0, 1), is 59 cm⁻¹, moving the atoms mostly perpendicular to c, with 46% of its kinetic energy on Hf, 37% on Sb (26% on Sb2 and 10% on Sb1) and 17% on Ni. A mode can be low because its atoms are heavy, so these shares needn't show which atom is held most loosely.", "A separate calculation of its harmonic spectrum, by frozen waves, found no imaginary mode at its own wavevectors.", "The remaining notes are on the crystal's structure and ground state.", "Without spin–orbit coupling, a narrow gap in r²SCAN of a compound of Sb, Te, Hg or Tl can be too wide as well as too narrow."]}, "run_times": {"this_property": ["Drawing of randomly displaced supercells: 1 s on 4 vCPUs (AMD EPYC).", "r²SCAN single point, 102 runs: from 10 s (44 atoms, 2×2×2 k-mesh) to 49 s (55 atoms, 12 k-points) on 16 vCPUs, summing to 39 min.", "r²SCAN single point, 28 runs (33 atoms): from 26 s (9 k-points) to 52 s (12 k-points) on 4 vCPUs (AMD EPYC), summing to 19 min.", "r²SCAN DFPT permittivity and Born charges with their ground state (11 atoms, 5×5×5 k-mesh, further k-points of its own for the field's response): 50 s on 16 vCPUs (AMD EPYC).", "phono3py and FourPhonon, phonon Boltzmann transport with three-phonon scattering and randomly sampled four-phonon processes, after a fit of force constants to given forces (11 atoms, 810 three-phonon q-points): 3.1 min on 16 vCPUs (AMD EPYC).", "Together these used 13 vCPU-hours."]}}